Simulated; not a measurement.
{"molecule": "Ir(MeCp)(CO)", "what": "The cross section and rate for the ionisation of carbonyl(methylcyclopentadienyl)iridium by electrons, with its polarisability, in the gas", "formula": "C7H7IrO", "ligands": {"MeCp": "methylcyclopentadienyl", "CO": "carbonyl"}, "about": "Each species is calculated as one molecule in vacuum, in its lowest form found. Molecules are chosen to fill series, and some have never been made.", "series": ["The ions of M(MeCp)(CO), in the gas", "The ions of Ir(CO)X, in the gas", "The ions of Ir(MeCp)L (L neutral), in the gas", "The ions of Ir(MeCp)(CO)ₙ, in the gas"], "method": {"structure": "The lowest form found of the neutral, a triplet, from starts that the learned potential OrbMol-v2 proposed. It was relaxed in ωB97X-D3(BJ), in PySCF.", "cross_section": "The binary-encounter-Bethe (BEB) model of Kim and Rudd (Phys. Rev. A 50, 3954), a formula with no fitted constant, on the binding and kinetic energies of Hartree–Fock orbitals from PySCF 2.15.1. Those are in def2-TZVP. The level with the largest share (90%) of the orbital that ωB97X-D3(BJ)'s ion lacks is moved to ωB97M-V's vertical ionisation energy, as is any that lies above that, and the others keep Hartree–Fock's energies, which are often too deep. The rates depend strongly on those levels, so they're rougher than the peak. It's the total over all the ions that a collision gives, but leaves out excitation followed by autoionisation. Orbitals of like energies are listed together. Atoms beyond Ne have that basis uncontracted, and SBKJC core potentials, after Huo and Kim (Chem. Phys. Lett. 319, 576). Ionisation from those cores is left out.", "on_G₀W₀'s_levels": "The same sum, on ωB97X-D3(BJ)'s orbitals in that basis, with their binding energies from PySCF's G₀W₀ (density-fitted, by analytic continuation), and with no level moved. Each estimates a band of the photoelectron spectrum, without spin–orbit coupling, though beyond about 20 eV a real band often breaks up into satellites. Levels that DFT puts deeper than 40 eV only keep DFT's energies, and are marked so. A level's make-up is Löwdin's, in the free atoms' orbitals. Each spin has levels of its own, which only roughly stand for the ion's multiplets.", "dipole_and_polarisability": "ωB97M-V without its VV10 term, in PySCF, with all electrons in x2c-TZVPPall and diffuse functions. The polarisability is the electronic part alone, from the dipole in small static fields."}, "checks_against_measurements": ["On 1 measured peak cross section of a transition metal's compound, BEB on Hartree–Fock's levels is off by 0.30 Å² (2.0%), but that is too few to judge. BEB on G₀W₀'s levels is off by 9.7%.", "The rates, and the cross sections away from the peak, aren't checked.", "On 23 measured first photoelectron bands of transition metals' compounds (mostly closed shells), G₀W₀ is off by a mean of 0.25 eV (2.6%) and at most 0.7 eV, which passes the limit of 5% that was set beforehand. Their deeper levels aren't checked.", "On 16 measured polarisabilities (of hydrides, halides, three metallocenes and OsO4), ωB97M-V is off by a mean of 0.31 Å³ (3.6%), which passes the limit of 6% that was set beforehand, as do its trends. It had no case like this one, so this counts as unchecked."], "doubts": ["Some of these results are doubtful; see the notes after them."], "vertical_ionisation_energy_eV": {"ωB97M-V": 6.96, "PBE0-D3(BJ)": 6.99, "r²SCAN-D4": 7.08, "B2GP-PLYP-D3(BJ)": 6.93}, "Hartree–Fock_orbitals_[binding_eV,kinetic_eV,electrons]": [[7.6, 30.9, 1, "moved to the ionisation energy"], [7.7, 36.6, 1], [9.0, 41.1, 1], [9.7, 47.0, 1], [10.5, 45.9, 2], [10.7, 51.6, 1], [10.9, 46.3, 1], [11.4, 55.0, 2], [11.9, 47.2, 1], [12.6, 49.9, 1], [14.0, 35.0, 2], [14.4, 30.3, 1], [14.6, 37.1, 2], [14.7, 33.3, 1], [15.5, 35.1, 3], [15.7, 34.1, 1], [16.2, 28.2, 4], [16.6, 50.8, 2], [17.1, 51.9, 2], [18.3, 49.8, 2], [19.1, 33.4, 2], [20.3, 33.1, 2], [20.8, 35.4, 2], [21.6, 63.9, 2], [25.1, 38.9, 2], [26.8, 41.0, 2], [28.2, 38.4, 2], [32.7, 37.9, 2], [40.2, 77.0, 2], [65.2, 60.3, 3], [67.7, 59.9, 3], [113.9, 45.7, 2], [306.7, 436.0, 14], [561.3, 794.4, 2]], "BEB_cross_section_Å²": {"8 eV": 0.203, "10 eV": 0.841, "12 eV": 1.88, "15 eV": 3.8, "20 eV": 7.86, "30 eV": 14.3, "50 eV": 19.9, "70 eV": 21.2, "100 eV": 20.9, "200 eV": 16.9, "500 eV": 10.1, "1000 eV": 6.14}, "its_peak": {"eV": 78, "Å²": 21.3}, "BEB_rate_coefficient_for_Maxwellian_electrons_m³_per_s": {"kT = 2 eV": {"value": 1.1e-15, "with_the_methods'_highest_and_lowest_ionisation_energies": [1.1e-15, 1.1e-15]}, "kT = 3 eV": {"value": 6.2e-15, "with_the_methods'_highest_and_lowest_ionisation_energies": [6.1e-15, 6.2e-15]}, "kT = 5 eV": {"value": 3.2e-14, "with_the_methods'_highest_and_lowest_ionisation_energies": [3.2e-14, 3.2e-14]}, "kT = 10 eV": {"value": 1.5e-13, "with_the_methods'_highest_and_lowest_ionisation_energies": [1.5e-13, 1.5e-13]}}, "on_G₀W₀'s_levels": {"G₀W₀_levels_[binding_eV,kinetic_eV,electrons,make-up]": [[7.1, 36.2, 1, "44% C 2p, 25% Ir 5d"], [7.2, 43.1, 1, "59% C 2p, 28% Ir 5d"], [7.9, 52.0, 1, "82% Ir 5d"], [8.3, 51.6, 1, "72% Ir 5d, 20% C 2p"], [8.6, 51.5, 1, "80% Ir 5d"], [8.9, 55.1, 2, "82% Ir 5d"], [9.5, 55.0, 1, "78% Ir 5d"], [10.0, 39.1, 2, "64% C 2p, 27% Ir 5d"], [10.5, 41.1, 1, "56% C 2p, 31% Ir 5d"], [10.9, 45.1, 1, "47% C 2p, 44% Ir 5d"], [13.0, 35.6, 2, "70% C 2p, 27% H 1s"], [13.3, 33.5, 1, "76% C 2p"], [13.3, 38.3, 2, "83% C 2p"], [13.6, 33.0, 1, "71% C 2p"], [14.1, 35.7, 3, "70% C 2p, 21% H 1s"], [14.3, 34.6, 1, "65% C 2p, 26% H 1s"], [14.9, 37.5, 2, "55% C 2p, 22% O 2p"], [14.9, 48.5, 4, "52% O 2p, 37% C 2p"], [15.0, 29.8, 2, "62% C 2p, 31% H 1s"], [15.8, 51.1, 2, "35% O 2p, 32% C 2p"], [17.3, 34.1, 2, "57% C 2p, 20% H 1s"], [18.2, 33.6, 2, "50% C 2p, 23% H 1s"], [18.4, 54.5, 2, "29% C 2s, 22% O 2p"], [18.5, 38.6, 1, "47% C 2p, 25% C 2s"], [18.5, 43.5, 1, "39% C 2p, 26% C 2s"], [21.9, 39.9, 2, "46% C 2s, 29% C 2p"], [23.0, 41.9, 2, "54% C 2s, 29% C 2p"], [24.3, 39.3, 2, "57% C 2s, 24% C 2p"], [27.6, 38.5, 2, "63% C 2s, 25% C 2p"], [33.7, 78.2, 2, "57% O 2s"], [59.1, 60.6, 5, "99% Ir 5p", "DFT's"], [60.4, 60.2, 1, "98% Ir 5p", "DFT's"], [102.5, 46.7, 2, "96% Ir 5s", "DFT's"], [280.7, 435.5, 14, "99% C 1s", "DFT's"], [524.4, 793.7, 2, "100% O 1s", "DFT's"]], "BEB_cross_section_Å²": {"8 eV": 0.228, "10 eV": 1.31, "12 eV": 2.91, "15 eV": 5.51, "20 eV": 10.8, "30 eV": 18.2, "50 eV": 24.1, "70 eV": 25.3, "100 eV": 24.6, "200 eV": 19.6, "500 eV": 11.6, "1000 eV": 7.03}, "its_peak": {"eV": 73, "Å²": 25.4}, "BEB_rate_coefficient_for_Maxwellian_electrons_m³_per_s": {"kT = 2 eV": 1.6e-15, "kT = 3 eV": 8.9e-15, "kT = 5 eV": 4.4e-14, "kT = 10 eV": 2e-13}, "agreement": "Its first level, at 7.07 eV, is 1% above ωB97M-V's vertical ionisation energy without its spin–orbit shift. Its peak is 19% above that on Hartree–Fock's levels, and its rate at kT = 3 eV is 44% above theirs."}, "in_ωB97M-V": {"dipole_moment_D": 3.27, "mean_polarisability_Å³": 18.0}, "atoms_in_ωB97X-D3(BJ)_Å": "Ir 0.000 0.000 0.000; C -0.083 -2.222 -0.432; C -1.380 -1.790 -0.010; C -2.652 -1.897 -0.798; C -1.248 -1.287 1.329; C 0.122 -1.432 1.732; C 0.842 -2.005 0.642; H 0.153 -2.654 -1.404; H -3.139 -2.868 -0.606; H -3.357 -1.101 -0.519; H -2.453 -1.821 -1.877; H -2.062 -0.910 1.947; H 0.540 -1.157 2.700; H 1.906 -2.236 0.629; C 1.185 0.893 -1.129; O 1.952 1.371 -1.841", "notes_on_the_results": {"doubts": ["The singlet of Ir(MeCp)(CO) lies too close to its triplet to be sure of its spin."]}, "run_times": ["ωB97X-D3(BJ) relaxations of a neutral species, with its vibrations, and its single points in four functionals and with spin–orbit coupling, and its ions at that structure, its Hartree–Fock orbitals and its dipole in small fields, in PySCF (16 atoms): 3,152 s on 8 vCPUs (Intel Xeon).", "ωB97X-D3(BJ) single points of a neutral and its cation, with the neutral's Hartree–Fock orbitals and G0W0 levels, in PySCF (16 atoms): 285 s on 8 vCPUs (AMD EPYC)."]}